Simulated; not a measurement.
{"formula": "Ge2Sb2Te5", "space_group": "P-3m1", "property": "lattice thermal conductivity", "of": {"temperature_K": 600}, "method": {"name": "the phonons' Boltzmann equation with three-phonon, four-phonon and isotope scattering but none by electrons, and wave-like tunnelling between branches, on forces from r²SCAN+rVV10", "program": "The DFT code, phono3py 4.13 and FourPhonon 1.3, with our own scripts for the force constants", "known_error": "Our test against measurement left out runs that failed such a check."}, "notes": ["The crystal is taken as perfectly ordered, and any mixing of its elements on one kind of site, as in a solid solution, would usually lower the conductivity, and greatly if their masses differ widely.", "The supercells' electrons are smeared by 0.2 eV, which weakens any anomaly that comes from the Fermi surface.", "Wavevectors q are in the reciprocal axes of the conventional cell.", "The values leave out spin–orbit coupling."], "caution": "Some of these results are doubtful; see the notes after them.", "structure": {"cell": {"a": 4.212, "c": 17.708}, "sites": [["Ge", "2c", 0, 0, 0.3343], ["Sb", "2d", "1/3", "2/3", 0.1138], ["Te", "1a", 0, 0, 0], ["Te", "2d", "1/3", "2/3", 0.4136], ["Te", "2d", "1/3", "2/3", 0.7877]], "relaxed_in": "r²SCAN+rVV10", "starting_structure": "a calculated one from the Materials Project"}, "values": {"conductivity_W_per_m_K": null}, "ground_state": {"method": "r²SCAN+rVV10", "program": "dft", "energy_above_hull_meV_per_atom": 29, "magnetic_order": "none"}, "notes_on_the_results": {"notes": ["The conductivity isn't settled, since much of the heat would pass by tunnelling between modes, which this method overestimates in a crystal of weakly bound layers, chains or molecules.", "The solution itself came to 0.78 W/(m K), as a mean over directions. That and the figures below may be far off, and count as no values. The force constants were fitted to the forces in 100 randomly displaced supercells, without the long-range forces of Born charges, which need a gap.", "By direction, the solution came to 0.98 W/(m K) in the plane of a and b, and 0.38 along c. The lowest isn't settled, since much of it is tunnelling between modes, which this method overestimates across weakly bound layers or chains.", "In r²SCAN+rVV10 the crystal has no gap, or one of under 0.1 eV. Heat that electrons carry, which is most of a good metal's, is left out, and so is their scattering of phonons. In our test, InAs, InSb and black phosphorus, whose calculated gaps are under 0.1 eV, came within 13% of their measured conductivities. Cu, TiC and θ-TaN came within 15% of the lattice's part in published calculations that have that scattering, but W was 4 times as high. Al was about 2 to 3.5 times as high as published even without it.", "The heat capacity is 1.36 MJ/(m³ K). In displacements as large as classical thermal motion's, the cubic forces are 29% of the harmonic ones. The strongest bonds set that figure, which says little of a loosely held atom. Over all the modes, most of which carry little heat, the phonons' widths are on average 5.6% of their frequencies. Four-phonon collisions make 19% of the scattering of those that carry the heat.", "Half of the heat is carried by phonons below 43 cm⁻¹, and nine tenths below 86, in a spectrum that reaches 187. Half is carried by free paths of over 3.9 nm, in modes that hold 4.6% of the heat capacity. Half is carried by phonons that are faster than 1.3 km/s, and half by those that live longer than 3.4 ps. These medians follow whichever modes still carry the heat, so more scattering can raise them.", "By frequency, in steps of 20 cm⁻¹ from zero, the shares of the heat are 20, 25, 27, 16, 3, 2 and 2%, with 4% above 140. By branch, counted from the lowest at each wavevector, the first 6 carry 17, 15, 14, 7, 8 and 7%, and the other 21 together 32%.", "These are the 8 modes with the largest shares of the heat on this mesh of 867 wavevectors, each with its number of equivalent wavevectors, its frequency, speed and lifetime, and their joint share: branch 3 at q = (1/17, 0, 0), ×6, 18 cm⁻¹, 3.1 km/s, 16 ps, 4.2%; branch 1 at q = (1/17, 0, 0), ×6, 10 cm⁻¹, 1.9 km/s, 21 ps, 2.2%; branch 2 at q = (1/17, 0, 0), ×6, 10 cm⁻¹, 2.1 km/s, 18 ps, 2.2%; branch 2 at q = (0, 1/17, 1/3), ×6, 12 cm⁻¹, 1.4 km/s, 26 ps, 1.5%; branch 1 at q = (1/17, 0, 1/3), ×6, 11 cm⁻¹, 1.5 km/s, 21 ps, 1.4%; branch 2 at q = (1/17, 1/17, 1/3), ×12, 19 cm⁻¹, 2.0 km/s, 7.4 ps, 1.3%; branch 3 at q = (0, 0, 1/3), ×2, 15 cm⁻¹, 2.0 km/s, 22 ps, 1.2%; branch 6 at q = (1/17, 1/17, 1/3), ×12, 39 cm⁻¹, 2.6 km/s, 3.4 ps, 1.1%. The modes nearest Γ also stand for the longer waves that the mesh misses, so their shares, and those of the lowest frequencies, depend on the mesh. The four-phonon rates are sampled at random, so the lifetime and share of a mode that is scattered mostly that way can be far off.", "It would be 22% higher without four-phonon scattering, 1% higher with one isotope of each element, and 2% lower by relaxation times, which treat every collision as resisting the flow. Tunnelling between modes gives 21% of it, or 0.16 W/(m K), which is left out of the shares of the heat above. Tunnelling isn't calculated again for any figure in grains, with one isotope or without four-phonon scattering. Our own correction for the longest sound waves, which phono3py's mesh samples poorly, gives 5% of the conductivity. In grains of 100 nm, whose walls scatter every phonon, it is 0.72 W/(m K), or 92% as much.", "At 600 K its phonons are strongly damped. Heat then also shifts their frequencies, which is left out, and can change the value by a third or more.", "A separate calculation of its harmonic spectrum, by frozen waves, found no imaginary mode at its own wavevectors.", "The remaining notes are on the crystal's structure and ground state.", "Another structure of this formula, one from the Materials Project in space group P-3m1 too but with its atoms arranged differently, lies 5 meV per atom below the crystal.", "The ground state's bands, in r²SCAN+rVV10, touch or overlap only slightly, and that functional can close a real gap.", "Spin–orbit coupling takes the ground state's density of states at the Fermi level from 0.06 to 0.03 per eV per atom."]}, "run_times": {"this_property": ["Drawing of randomly displaced supercells: 1 s on 4 vCPUs (Intel Xeon).", "r²SCAN+rVV10 single point, 104 runs: from 23 s (27 atoms, 32 k-points) to 4.1 min (45 atoms, 24 k-points) on 16 vCPUs, summing to 2.9 h.", "phono3py and FourPhonon, phonon Boltzmann transport with three-phonon scattering and randomly sampled four-phonon processes, after a fit of force constants to given forces (9 atoms, 867 three-phonon q-points): 2.2 min on 16 vCPUs (Intel Xeon).", "Together these used 47 vCPU-hours."]}}